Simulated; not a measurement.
{"material": "a (001) superlattice of anatase TiO₂ and SiO₂, with 2 and 2 planes of cations in turn, stress-free", "wanted": "its permittivity, soft modes and gap, as a capacitor's dielectric", "series": ["a (001) superlattice of anatase TiO₂ and another oxide, with 2 and 2 planes of cations in turn, stress-free: that oxide changes", "a (001) superlattice of anatase TiO₂ and SiO₂, stress-free: the number of planes of each changes", "a (hkl) superlattice of anatase TiO₂ and SiO₂, with 2 and 2 planes of cations in turn, stress-free: the layers' plane changes"], "method": "Plane-wave PAW DFT in VASP 6.6.1 (a patched build, r10), at 0 K and without spin, in a neutral periodic cell, Ti₄Si₄O₁₆. It has a cutoff of 600 eV, mostly the GW potentials, a correction for Pulay stress, and 8 k-points, moved a quarter of a step off Γ. The learned potential PET-MAD searched for distortions from 34 shaken starts, and PBEsol relaxed its lowest minimum. Each functional relaxed the atoms and the lattice itself, and went on downhill wherever a vibration at Γ was unstable, alone or with a strain, whose stiffness was taken from the learned potential. So only distortions with this cell's period were tried. Force constants are by central differences: along all 69 directions in PBEsol, and along the soft and polar ones (10 in r²SCAN+rVV10 and 10 in the LDA) in the others, with PBEsol's between the rest. Optical permittivities and Born charges are by perturbation theory, which VASP doesn't have for meta-GGAs. So each permittivity that is labelled r²SCAN+rVV10 has that functional's structure and forces, but PBEsol's optical part and Born charges on that structure. For fields of 1 MV/cm, the atoms are relaxed at fixed strain under the field's forces on their zero-field Born charges, with the symmetry that the field leaves. Gaps are on a finer mesh through Γ. A hybrid's is for the r²SCAN+rVV10 structure, as PBEsol's gap there plus the hybrid's change from it on a coarse mesh. The dielectric-dependent hybrid is PBE0 with its share of exact exchange set to 1 over PBEsol's mean optical permittivity there.", "definitions": "Permittivities are relative and at fixed strain, for one domain with classical ions at 0 K, and have no part from moving walls, hopping defects or carriers. a, b and c are the conventional axes of the ideal anatase structure, as this cell deforms them. Where it shears them, values along a, b and c are along the three perpendicular directions that lie nearest to them. A mean is a third of the trace. A numerical range is for every force constant being 0.1 eV/Å² stiffer or softer, and a permittivity is given as over a value where a direction that carries a dipole is too flat to resolve. The permittivity between two fields is the change in electric displacement over the change in field, each applied to the relaxed cell. An axis's soft mode is the lowest transverse vibration that gives at least a tenth of the ions' permittivity along it, or else the one that gives most. Where several give about a tenth, a slight change in the forces can change which that is. A negative frequency is an imaginary one. A polar distortion is one that allows a polarisation which the ions on their ideal sites wouldn't, and may be only a dopant's off-centring. Shifts are from the nearest ideal sites, less the anions' mean shift. Their polarisation has no part from the electrons, and includes that of the atoms that move around a dopant or vacancy, which isn't ferroelectricity. Space groups hold within 0.012 Å, and coordinations are Hoppe's effective ones. A cell's framework is the bonds of the cations on Ti's sites, up to 1.3 times each one's mean length. The cell counts as its phase while it keeps most of the ideal framework's bonds, gains few others, and keeps roughly its shape, so it may be tilted, distorted, or rebuilt around a dopant.", "known_errors": ["Against measurements, where the first method is judged by marks that were set beforehand. In these checks alone, a cell with any polar distortion counts as having a 1/ε of 0, since none of the measured crystals is ferroelectric.", "1/ε of rutile, anatase, SnO₂ and GeO₂ at room temperature, in r²SCAN+rVV10, PBEsol and the LDA: 7 values are off by a mean 27%, 31% and 21%, or with signs −23%, −31% and −19% (mark 20%). That misses.", "1/ε of rutile, titanates and BaZrO₃ under 50 K, in r²SCAN+rVV10, PBEsol and the LDA: 6 values are off by a mean 32%, 49% and 31%, or with signs −27%, −49% and −2.7% (mark 20%). That misses.", "1/ε between undoped oxides or their axes, in r²SCAN+rVV10, PBEsol and the LDA: 20 changes are off by 23%, 24% and 26% of their mean size (mark 50%); the sign is right in 20, 20 and 20 of 20 (mark 80%). That passes. Scored again afterwards, with each polar cell's own permittivity: 20 changes are off by 24%, 26% and 26% of their mean size; the sign is right in 20, 19 and 20 of 20.", "SrTiO₃'s permittivity between ±1 MV/cm at room temperature, from a fit that is probably extrapolated, and which of two directions in rutile a field lowers more, in r²SCAN+rVV10, PBEsol and the LDA: 1 value is off by 39%, 54% and 17%, or with signs 39%, 54% and 17% (mark 30%); the sign is right in 1, 1 and 1 of 1 (mark 100%). That misses.", "Undoped oxides' soft modes at room temperature, in r²SCAN+rVV10, PBEsol and the LDA: 11 values are off by a mean 17%, 27% and 15%, or with signs −14%, −27% and −9% (mark 15%). That misses.", "Undoped oxides' lattice constants at room temperature, in r²SCAN+rVV10, PBEsol and the LDA: 12 values are off by a mean 0.2%, 0.3% and 1.2%, or with signs −0.2%, −0.3% and −1.2% (mark 0.5%). That passes.", "Undoped oxides' optical permittivity, which for the first method is PBEsol's on its structure, in r²SCAN+rVV10, PBEsol and the LDA: 7 values are off by a mean 15%, 16% and 15%, or with signs 15%, 16% and 15% (mark 10%). That misses.", "Undoped oxides' gaps, mostly optical ones, in HSE06, the dielectric-dependent hybrid, r²SCAN+rVV10, PBEsol and the LDA: 18 values are off by a mean 8%, 6%, 29%, 42% and 40%, or with signs −2.6%, 3.0%, −29%, −42% and −40% (mark 10%); 11 changes are off by 38%, 20%, 38%, 48% and 43% of their mean size (mark 50%); the sign is right in 10, 11, 10, 9 and 10 of 11 (mark 80%). That passes.", "No superlattice has a check against measurements.", "A ferroelectric cell's permittivity is that of one frozen domain. So a dopant or strain that makes it more polar can lower it here, and yet raise it at room temperature, by bringing the Curie point nearer. No such permittivity has a check against measurements.", "A finer k-mesh moved a soft mode's force constant by up to 0.1 eV/Å² in rutile, anatase and SrTiO₃, which is about 3% of a permittivity of 100, and 30% of one of 1,000. Equivalent axes can differ by as much. Four cases were repeated whole on finer meshes, which moved their gaps by under 1%.", "In the first 63 repeats in Quantum ESPRESSO, with other potentials, PBEsol's 1/ε differed by a median 3%. Soft crystals differed more: KTaO₃'s permittivity was about 330 here and 2,500 there, and BaO's 109 and 75.", "The learned potential slightly favours polar forms. Of the first 135 cells that were searched again from another seed, two ended lower, by 1 and 4 meV per formula unit. "], "static_permittivity_normal_to_the_layers": {"r²SCAN+rVV10": 10.6, "PBEsol": 10.8, "LDA": 10.6}, "static_permittivity_along_a_b_c": {"r²SCAN+rVV10": [15.4, 16.6, 10.7], "PBEsol": [15.4, 17.2, 10.9], "LDA": [14.4, 15.9, 10.7]}, "mean_static_permittivity": {"r²SCAN+rVV10": 14.2, "PBEsol": 14.5, "LDA": 13.7}, "principal_static_permittivities": {"r²SCAN+rVV10": [10.3, 15.8, 16.6], "PBEsol": [10.5, 15.8, 17.2], "LDA": [10.2, 14.8, 15.9]}, "optical_permittivity_along_a_b_c": {"PBEsol on the r²SCAN+rVV10 structure": [4.91, 5.09, 4.74], "PBEsol": [4.91, 5.06, 4.74], "LDA": [4.92, 5.05, 4.73]}, "normal to the layers": {"static_permittivity's_numerical_range": {"r²SCAN+rVV10": [10.6, 10.6], "PBEsol": [10.8, 10.8], "LDA": [10.5, 10.6]}, "permittivity_between_fields_of_±1_MV_per_cm": {"r²SCAN+rVV10": 10.6, "PBEsol": 10.8, "LDA": 10.6}, "polarisation_gained_in_each_field_uC_per_cm2": {"r²SCAN+rVV10": [0.85, 0.85], "PBEsol": [0.87, 0.87], "LDA": [0.85, 0.85]}, "energy_stored_in_each_field_J_per_cm3": {"r²SCAN+rVV10": [0.42, 0.42], "PBEsol": [0.43, 0.43], "LDA": [0.42, 0.42]}}, "soft_mode_along_a_b_c_per_cm": {"r²SCAN+rVV10": [426, 423, 502], "PBEsol": [415, 407, 495], "LDA": [431, 416, 512]}, "its_share_of_the_ions'_permittivity": {"r²SCAN+rVV10": [0.56, 0.23, 0.73], "PBEsol": [0.48, 0.22, 0.75], "LDA": [0.42, 0.21, 0.76]}, "the_cell's_lowest_and_highest_optical_vibration_per_cm": {"PBEsol": [127, 880]}, "gap_eV": {"r²SCAN+rVV10": 2.59, "PBEsol": 2.22, "LDA": 2.19, "HSE06": 3.84, "dielectric-dependent hybrid": 4.15}, "dielectric-dependent_hybrid's_share_of_exact_exchange": 0.204, "space_group": {"r²SCAN+rVV10": "P2_1/m", "PBEsol": "P2_1/m", "LDA": "P2_1/m"}, "a_b_c_A": {"r²SCAN+rVV10": [3.592, 3.519, 9.322], "PBEsol": [3.597, 3.535, 9.344], "LDA": [3.567, 3.507, 9.28]}, "angles_deg": {"r²SCAN+rVV10": [90.0, 94.4, 90.0], "PBEsol": [90.0, 94.2, 90.0], "LDA": [90.0, 94.3, 90.0]}, "volume_per_formula_unit_A3": {"r²SCAN+rVV10": 29.36, "PBEsol": 29.62, "LDA": 28.94}, "mean_polar_shift_of_Ti_along_a_b_c_A": {"r²SCAN+rVV10": [0.0, 0.0, 0.0], "PBEsol": [0.0, 0.0, 0.0], "LDA": [0.0, 0.0, 0.0]}, "what_explains_them_in_r²SCAN+rVV10": {"by_element": {"Si": {"mean_bond_A": 1.779, "shortest_bond_A": 1.719, "coordination": 5.9, "largest_shift_A": 0.15, "mean_PBEsol_born_charge_along_a_b_c_e": [3.91, 3.86, 4.46]}, "Ti": {"mean_bond_A": 1.925, "shortest_bond_A": 1.881, "coordination": 5.7, "largest_shift_A": 0.28, "mean_PBEsol_born_charge_along_a_b_c_e": [5.36, 5.86, 3.93]}, "O": {"largest_shift_A": 0.52, "mean_PBEsol_born_charge_along_a_b_c_e": [-2.32, -2.43, -2.1]}}, "framework's_bonds": {"ideal": 48, "lost": 0, "new": 0}, "valence_edge": {"over_the_mean_potential_at_the_oxygen_cores_eV": 122.8, "elements'_shares": {"O": 0.94, "Ti": 0.06}}, "conduction_edge": {"over_the_mean_potential_at_the_oxygen_cores_eV": 125.4, "elements'_shares": {"Ti": 0.98}}}, "changes": {"from": "anatase TiO₂, stress-free", "1000 over the mean static permittivity": {"r²SCAN+rVV10": 49.3, "PBEsol": 49.7, "LDA": 50.7, "methods_agree_on_the_sign": "yes"}, "the gap, in eV": {"r²SCAN+rVV10": 0.04, "PBEsol": 0.08, "LDA": 0.08, "HSE06": 0.15, "dielectric-dependent hybrid": 0.65, "methods_agree_on_the_sign": "yes"}}, "r²SCAN+rVV10_structure": {"cell_A": [[3.589, 3.519, -0.141], [3.589, -3.519, -0.141], [0.356, 0.0, -9.315]], "fractional_positions": {"Si": "0.9889 0.4889 0.4867; 0.4889 0.9889 0.4867; 0.2611 0.2611 0.2633; 0.7611 0.7611 0.2633", "Ti": "0.0349 0.0349 0.0120; 0.2151 0.7151 0.7380; 0.7151 0.2151 0.7380; 0.5349 0.5349 0.0120", "O": "0.0077 0.5077 0.2982; 0.9691 0.4691 0.6717; 0.9282 0.9282 0.8074; 0.5077 0.0077 0.2982; 0.2809 0.2809 0.0783; 0.2423 0.2423 0.4518; 0.4691 0.9691 0.6717; 0.0149 0.0149 0.2273; 0.2351 0.7351 0.5227; 0.3218 0.8218 0.9426; 0.4282 0.4282 0.8074; 0.7351 0.2351 0.5227; 0.7809 0.7809 0.0783; 0.7423 0.7423 0.4518; 0.8218 0.3218 0.9426; 0.5149 0.5149 0.2273"}}, "run_times": ["a search with the learned potential PET-MAD (24 atoms): 99 s on 16 vCPUs (AMD EPYC).", "PBEsol relaxation in VASP, 2 runs (24 atoms): 96 to 137 s each on 16 vCPUs (AMD EPYC).", "PBEsol forces on displaced atoms in VASP, 2 runs (24 atoms): 384 to 535 s each on 16 vCPUs (AMD EPYC).", "r²SCAN+rVV10 relaxation in VASP (24 atoms): 715 s on 16 vCPUs (Intel Xeon).", "PBEsol permittivity and Born charges by perturbation theory in VASP, 2 runs (24 atoms): 357 to 371 s each on 16 vCPUs (AMD EPYC).", "r²SCAN+rVV10 forces on displaced atoms in VASP, 2 runs (24 atoms): 552 to 553 s each on 16 vCPUs (AMD EPYC).", "r²SCAN+rVV10 relaxation under constant forces in VASP (24 atoms): 496 s on 16 vCPUs (AMD EPYC).", "r²SCAN+rVV10 levels on a fine mesh in VASP (24 atoms): 375 s on 16 vCPUs (AMD EPYC).", "PBEsol relaxation under constant forces in VASP (24 atoms): 62 s on 16 vCPUs (Intel Xeon).", "PBEsol levels on a fine mesh in VASP, 2 runs (24 atoms): 155 to 163 s each on 16 vCPUs (Intel Xeon).", "LDA relaxation in VASP (24 atoms): 183 s on 16 vCPUs (AMD EPYC).", "LDA forces on displaced atoms in VASP (24 atoms): 327 s on 16 vCPUs (AMD EPYC).", "LDA permittivity and Born charges by perturbation theory in VASP (24 atoms): 334 s on 16 vCPUs (AMD EPYC).", "LDA relaxation under constant forces in VASP (24 atoms): 59 s on 16 vCPUs (AMD EPYC).", "LDA levels on a fine mesh in VASP (24 atoms): 214 s on 16 vCPUs (AMD EPYC).", "HSE06 single point in VASP (24 atoms): 435 s on 32 vCPUs (AMD EPYC).", "dielectric-dependent hybrid single point in VASP (24 atoms): 391 s on 32 vCPUs (AMD EPYC)."]}